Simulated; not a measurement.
{"formula": "BaBi6O4(AsO4)4", "space_group": "P-1", "property": "electric field gradients and quadrupole couplings", "method": {"name": "r²SCAN", "program": "dft", "known_error": "In our tests on 74 crystals, 83 quadrupole couplings of various elements lay typically 10% from the measured ones, and within 25% four times in five, though small ones can be far off."}, "notes": ["The gradients are for atoms at rest. Vzz is the tensor's principal value of largest size. A coupling is the size of eQVzz/h, for the isotope's tabulated quadrupole moment Q (Stone, IAEA, INDC(NDS)-0833, 2021, and for Bi arXiv:2503.19488). A site's number counts its element's sites in the structure's order. The gradients are calculated with harder PAW data than usual, which can change the gradients at elements other than Bi by about a tenth.", "Spin–orbit coupling is left out, which can move the gradients at and beside Bi. In our tests it moved some heavy elements' by next to nothing, and Bi's in Bi₂Se₃ by over half.", "The remaining notes are on the crystal's structure and ground state.", "With spin–orbit coupling a gap in r²SCAN is usually too narrow, so it needn't be nearer the real one than the gap without."], "caution": "Some of these results are doubtful; see the notes after them.", "values": {"sites": {"Ba": {"Vzz_1e21_V_per_m2": 8.14, "asymmetry": 0.64, "isotope": "137Ba", "quadrupole_coupling_size_MHz": 46.5, "highest_NQR_line_MHz": 24.7}, "Bi1": {"Vzz_1e21_V_per_m2": -51.0, "asymmetry": 0.39, "Vzz_axis": "at 18° to its shortest bond (to O)", "isotope": "209Bi", "quadrupole_coupling_size_MHz": 520, "highest_NQR_line_MHz": 85.6}, "Bi2": {"Vzz_1e21_V_per_m2": -50.8, "asymmetry": 0.07, "Vzz_axis": "towards a neighbouring O", "isotope": "209Bi", "quadrupole_coupling_size_MHz": 518, "highest_NQR_line_MHz": 86.3}, "Bi3": {"Vzz_1e21_V_per_m2": -30.5, "asymmetry": 0.08, "Vzz_axis": "at 21° to its shortest bond (to O)", "isotope": "209Bi", "quadrupole_coupling_size_MHz": 311, "highest_NQR_line_MHz": 51.8}, "As1": {"Vzz_1e21_V_per_m2": -1.9, "asymmetry": 0.81, "isotope": "75As", "quadrupole_coupling_size_MHz": 14.3, "highest_NQR_line_MHz": 7.86}, "As2": {"Vzz_1e21_V_per_m2": 2.42, "asymmetry": 0.76, "isotope": "75As", "quadrupole_coupling_size_MHz": 18.2, "highest_NQR_line_MHz": 9.93}, "O1": {"Vzz_1e21_V_per_m2": 11.8, "asymmetry": 0.43, "isotope": "17O", "quadrupole_coupling_size_MHz": 7.29, "highest_NQR_line_MHz": 2.11}, "O2": {"Vzz_1e21_V_per_m2": 12.8, "asymmetry": 0.15, "isotope": "17O", "quadrupole_coupling_size_MHz": 7.92, "highest_NQR_line_MHz": 2.36}, "O3": {"Vzz_1e21_V_per_m2": 13.2, "asymmetry": 0.08, "isotope": "17O", "quadrupole_coupling_size_MHz": 8.14, "highest_NQR_line_MHz": 2.44}, "O4": {"Vzz_1e21_V_per_m2": 12.6, "asymmetry": 0.45, "isotope": "17O", "quadrupole_coupling_size_MHz": 7.82, "highest_NQR_line_MHz": 2.26}, "O5": {"Vzz_1e21_V_per_m2": 12.0, "asymmetry": 0.36, "isotope": "17O", "quadrupole_coupling_size_MHz": 7.4, "highest_NQR_line_MHz": 2.17}, "O6": {"Vzz_1e21_V_per_m2": -6.37, "asymmetry": 0.53, "isotope": "17O", "quadrupole_coupling_size_MHz": 3.94, "highest_NQR_line_MHz": 1.13}, "O7": {"Vzz_1e21_V_per_m2": 12.4, "asymmetry": 0.19, "isotope": "17O", "quadrupole_coupling_size_MHz": 7.67, "highest_NQR_line_MHz": 2.29}, "O8": {"Vzz_1e21_V_per_m2": 11.9, "asymmetry": 0.39, "isotope": "17O", "quadrupole_coupling_size_MHz": 7.39, "highest_NQR_line_MHz": 2.15}, "O9": {"Vzz_1e21_V_per_m2": -3.59, "asymmetry": 0.61, "isotope": "17O", "quadrupole_coupling_size_MHz": 2.22, "highest_NQR_line_MHz": 0.627}, "O10": {"Vzz_1e21_V_per_m2": 12.8, "asymmetry": 0.13, "isotope": "17O", "quadrupole_coupling_size_MHz": 7.92, "highest_NQR_line_MHz": 2.37}}}, "structure": {"cell": {"a": 7.19, "b": 7.91, "c": 9.37, "alpha": 107.18, "beta": 93.46, "gamma": 111.48}, "sites": [["Ba", "1a", 0, 0, 0], ["Bi", "2i", 0.2032, 0.708, 0.6699], ["Bi", "2i", 0.3324, 0.1178, 0.5131], ["Bi", "2i", 0.4393, 0.7959, 0.0802], ["As", "2i", 0.0453, 0.2752, 0.7547], ["As", "2i", 0.3554, 0.4075, 0.2647], ["O", "2i", 0.0583, 0.7961, 0.4318], ["O", "2i", 0.1273, 0.2669, 0.2885], ["O", "2i", 0.135, 0.8212, 0.1513], ["O", "2i", 0.157, 0.5188, 0.8312], ["O", "2i", 0.2149, 0.1702, 0.7555], ["O", "2i", 0.3348, 0.9061, 0.8969], ["O", "2i", 0.3606, 0.3246, 0.0773], ["O", "2i", 0.3849, 0.6408, 0.3164], ["O", "2i", 0.4455, 0.9693, 0.6326], ["O", "2i", 0.4608, 0.6149, 0.6299]], "relaxed_in": "r²SCAN", "starting_structure": "a guess, made by putting other elements into another crystal's structure, and relaxing or resizing it with learned potentials"}, "ground_state": {"method": "r²SCAN", "program": "dft", "energy_above_hull_meV_per_atom": 0, "magnetic_order": "none"}, "notes_on_the_results": {"notes": ["By Löwdin's projections, Bi1's p orbital along the axis of Vzz holds 0.61 electrons, and the two across it 0.48 each on average; Bi2's p orbital along the axis of Vzz holds 0.61 electrons, and the two across it 0.49 each on average; Bi3's p orbital along the axis of Vzz holds 0.53 electrons, and the two across it 0.47 each on average. These counts move charge from anions to cations, so they compare only between sites with like neighbours, and to about 0.03 electron. In our tests an imbalance of under 0.2 electron followed the gradient poorly.", "Where the asymmetry is near 1, Vzz's sign and axis say little.", "The remaining notes are on the crystal's structure and ground state.", "The ground state's band edges weren't searched for again with spin–orbit coupling, so its gap with that may be too wide.", "Without spin–orbit coupling, a wide gap in r²SCAN of an oxide of Bi is typically within about 10% of the measured edge of absorption."]}, "run_times": {"this_property": ["r²SCAN single point with electric field gradients (31 atoms, 100 k-points, 800 eV cutoff): 59 s on 16 vCPUs (AMD EPYC).", "r²SCAN single point (31 atoms, 100 k-points): 43 s on 16 vCPUs (AMD EPYC).", "Together these used 27 vCPU-minutes."]}}